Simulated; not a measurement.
{"formula": "CaGeP2", "space_group": "C2/c", "property": "band gap", "method": {"name": "HSE06, without phonons or spin–orbit coupling, but for the values that name the coupling", "program": "dft", "known_error": "In our tests on 150 semiconductors to which it gave 1 to 4 eV, HSE06 missed the measured gap by 0.3 eV on average, and was up to about 1 eV too narrow in ionic ones."}, "values": {"band_gap_eV": 1.54, "gap_type": "direct", "valence_top_at": "Γ", "conduction_bottom_at": "Γ", "least_direct_gap_eV": 1.54, "band_gap_with_spin_orbit_eV": 1.54}, "structure": {"cell": {"a": 10.515, "b": 10.273, "c": 13.557, "beta": 100.88}, "sites": [["Ca", "8f", 0.0074, 0.1672, 0.3886], ["Ca", "8f", 0.2036, 0.4598, 0.1255], ["Ge", "8f", 0.1019, 0.1858, 0.6522], ["Ge", "8f", 0.1411, 0.4385, 0.8458], ["P", "4e", 0, 0.4101, 0.25], ["P", "4e", 0, 0.9465, 0.25], ["P", "8f", 0.0143, 0.3445, 0.9501], ["P", "8f", 0.1818, 0.0351, 0.5504], ["P", "8f", 0.241, 0.197, 0.2424]], "relaxed_in": "r²SCAN", "starting_structure": "a calculated one from the Alexandria database"}, "ground_state": {"method": "r²SCAN", "program": "dft", "energy_above_hull_meV_per_atom": 75, "band_gap_eV": 1.14, "magnetic_order": "none"}, "notes_on_the_results": {"notes": ["Spin–orbit coupling doesn't change the gap in r²SCAN on this structure, and so is taken not to change HSE06's."]}, "run_times": {"this_property": ["HSE06 single point with band energies (32 atoms, 18 k-points, bands at 5 k-points): 45 s on 32 vCPUs (AMD EPYC).", "r²SCAN+SOC single point with band energies (32 atoms, 16 k-points, with a search for the band edges over many further k-points): 35 s on 16 vCPUs (Intel Xeon).", "Together these used 33 vCPU-minutes.", "Of these, the runs added for a study of the band edges with spin–orbit coupling (methods run: r²SCAN+SOC) used 9.3 vCPU-minutes.", "A calculation may also rest on runs that weren't added for it."]}}